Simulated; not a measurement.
{"formula": "CrRuSb6", "space_group": "C2/m", "property": "magnetic ground state among collinear orders", "method": {"name": "r²SCAN+rVV10", "program": "dft", "known_error": "On metals of V to Ni other than oxides and halides in our tests, it told rightly whether a magnet has a net moment or is an antiferromagnet in 82 of 96, made strong magnets' net moments 14% too large on average, and gave moments to 13 of 22 that have no magnetic order. Its competing phases and elements may have used any of our builds. Put on one zero, their energies agreed within 0.13 meV per atom in nine of ten, but about one magnetic run in fifty ended in another state."}, "notes": ["The moments are spins alone, and a site's is that within a sphere whose radius is about 0.4 of its atom's shortest bond.", "A label such as Sb1 counts that element's sites, in the structure's order.", "The values with spin–orbit coupling rest on a further run, with no atom moved and the spins started along c. All the others leave it out.", "Moments that are too large can reverse the polarisation's sign, as they do in iron.", "r²SCAN puts the magnetic metals Cr, Fe and Co too low in energy beside many of their compounds, so one that has been made can seem unstable, most of all where that element is among its competing phases.", "In our tests, without rVV10, r²SCAN made most magnetic metals' net moments too large, a few by over half. A weak moment can be several times too large, and even a large one may not be real."], "caution": "Some of these results are doubtful; see the notes after them.", "structure": {"cell": {"a": 13.214, "b": 9.335, "c": 9.416, "beta": 134.37}, "sites": [["Cr", "4e", 0.25, 0.25, 0], ["Ru", "4f", 0.25, 0.25, 0.5], ["Sb", "4i", 0.1525, 0, 0.4868], ["Sb", "4i", 0.1519, 0, 0.7978], ["Sb", "8j", 0.0084, 0.3435, 0.1619], ["Sb", "8j", 0.1548, 0.3453, 0.6489]], "relaxed_in": "r²SCAN+rVV10", "starting_structure": "a calculated one from the Alexandria database"}, "values": {"magnetic_order": "ferromagnetic", "kind_of_order_is_decided_in_this_method": true, "net_moment_μB_per_formula_unit": 3.36, "magnetisation_T": 0.19, "site_moments_μB": {"Cr": 3.13, "Ru": 0.04, "Sb1": 0.03, "Sb2": -0.09}, "spin_polarisation_at_fermi_level_percent": -31, "with_spin_orbit": {"sizes_of_spin_moments_μB": {"Cr": 3.12}, "net_spin_moment_μB_per_formula_unit": 3.25}, "without_it_on_the_same_k_points": {"sizes_of_spin_moments_μB": {"Cr": 3.11}, "net_spin_moment_μB_per_formula_unit": 3.24}, "list_of_orders": [{"order": "parallel spins", "energy_meV_per_magnetic_atom": 0}, {"order": "spins opposed in none of the Cr–Cr pairs at 4.67 Å, half at 6.61 Å and none at 6.73 Å", "energy_meV_per_magnetic_atom": 5.6}, {"order": "spins opposed in none of the Cr–Cr pairs at 4.67 Å, none at 6.61 Å and all at 6.73 Å", "energy_meV_per_magnetic_atom": 6.7}, {"order": "spins opposed in none of the Cr–Cr pairs at 4.67 Å, all at 6.61 Å and all at 6.73 Å", "energy_meV_per_magnetic_atom": 7.6}, {"order": "spins opposed in all of the Cr–Cr pairs at 4.67 Å, none at 6.61 Å and all at 6.73 Å", "energy_meV_per_magnetic_atom": 49}]}, "ground_state": {"method": "r²SCAN+rVV10", "program": "dft", "energy_above_hull_meV_per_atom": 55}, "notes_on_the_results": {"notes": ["By their coarse meshes of k-points, the list's energies can be several meV off.", "The polarisation is averaged over about 0.1 eV, and is negative since it favours the minority spin.", "This is the lowest state found from ten collinear starts. The list's distances and energies, per Cr, are from rougher runs with fewer k-points, on the structure relaxed from parallel spins. With the full k-points, and relaxed only where that promised a gain, the best other state of short period (spins opposed in none of the pairs at 4.67 Å, none at 6.61 Å and all at 6.73 Å) lies 8.0 meV per Cr higher. An order that turns over less often, as with two layers up and two down, or unevenly, as with one spin in four, lies closer to parallel spins, at +6.2 meV per Cr with the full k-points, but isn't counted as the best other state. The list leaves out further states, from +17.4 up."]}}